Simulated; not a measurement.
{"formula": "BaSrCa2Te4", "space_group": "P2/m", "property": "electric field gradients and quadrupole couplings", "method": {"name": "r²SCAN+rVV10", "program": "dft", "known_error": "In our tests on 74 crystals, 83 quadrupole couplings of various elements lay typically 10% from the measured ones, and within 25% four times in five, though small ones can be far off."}, "notes": ["The gradients are for atoms at rest. Vzz is the tensor's principal value of largest size. A coupling is the size of eQVzz/h, for the isotope's tabulated quadrupole moment Q (Stone, IAEA, INDC(NDS)-0833, 2021). A site's number counts its element's sites in the structure's order.", "Spin–orbit coupling is left out, which can move the gradients at and beside Te. In our tests it moved some heavy elements' by next to nothing, and Bi's in Bi₂Se₃ by over half.", "The remaining notes are on the crystal's structure and ground state.", "The gap in r²SCAN+rVV10 is typically 20 to 30% too narrow, by our tests.", "With spin–orbit coupling a gap in r²SCAN+rVV10 is usually too narrow, so it needn't be nearer the real one than the gap without."], "structure": {"cell": {"a": 8.077, "b": 4.66, "c": 8.091, "beta": 109.4}, "sites": [["Ba", "1a", 0, 0, 0], ["Sr", "1e", 0.5, 0.5, 0], ["Ca", "1f", 0, 0.5, 0.5], ["Ca", "1g", 0.5, 0, 0.5], ["Te", "2m", 0.2503, 0, 0.7331], ["Te", "2n", 0.2632, 0.5, 0.2716]], "relaxed_in": "r²SCAN+rVV10", "starting_structure": "a calculated one from the Alexandria database"}, "values": {"sites": {"Ba": {"Vzz_1e21_V_per_m2": -1.3, "asymmetry": 0.56, "Vzz_axis": "at 49° to its shortest bond (to Te)", "isotope": "137Ba", "quadrupole_coupling_size_MHz": 7.4, "highest_NQR_line_MHz": 3.89}, "Sr": {"Vzz_1e21_V_per_m2": -0.69, "asymmetry": 0.34, "isotope": "87Sr", "quadrupole_coupling_size_MHz": 5.08, "highest_NQR_line_MHz": 0.839}, "Ca1": {"Vzz_1e21_V_per_m2": 0.25, "asymmetry": 0.56, "isotope": "43Ca", "quadrupole_coupling_size_MHz": 0.245, "highest_NQR_line_MHz": 0.051}, "Ca2": {"Vzz_1e21_V_per_m2": 0.25, "asymmetry": 0.59, "isotope": "43Ca", "quadrupole_coupling_size_MHz": 0.243, "highest_NQR_line_MHz": 0.05}, "Te1": {"Vzz_1e21_V_per_m2": -4.21, "asymmetry": 0.0}, "Te2": {"Vzz_1e21_V_per_m2": 4.22, "asymmetry": 0.2}}}, "ground_state": {"method": "r²SCAN+rVV10", "program": "dft", "energy_above_hull_meV_per_atom": 22, "magnetic_order": "none"}, "run_times": {"this_property": ["r²SCAN+rVV10 single point with electric field gradients (8 atoms, 128 k-points): 31 s on 4 vCPUs (AMD EPYC)."]}}